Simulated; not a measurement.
{"series": "Mo in place of Sc at the grain boundaries of Al3Sc (L12)", "what_changes": "the boundary", "about": "These values are gathered from the members' own records, and the series may have further members that aren't given here. A pair of members is compared in the methods that have both. The methods disagree on it if two put it in opposite orders, each by more than any stated margin, and it's otherwise too close to tell if one is within that margin. Signs are counted likewise. A percentage is null where the mean size is within the margin. Agreement between methods doesn't show that they're right.", "quantities": [{"quantity": "segregation energy, in eV: the guest's lowest form at the boundary less its lowest in the bulk, so negative where it's bound", "methods_and_checks": ["r²SCAN relaxations, from a learned potential's search, with the other methods as single points on those structures, scaled to their own lattices. They're at 0 K, with one guest in a small periodic cell. A guest is kept to its named sort of site, in the bulk too, though it may prefer another. In our tests on 6 cases in conducting compounds, twice the area moved the lowest segregation energy by 0.03 eV on average (3% of the mean size, and at most 0.05 eV), and the change in the work of separation by 0.02 eV on average (2% of the mean size, and at most 0.03 eV). Harder searches on other potentials found a form over 0.05 eV lower, in the bulk or at the boundary, in 1 of 20 random cases, and on the faces in 1 of 20. The wider cells were of NiAl, RuAl and TiN, the searches were in those, ZrN and TaN, and neither had a silicide or an antisite. Too few measurements could be compared to pass or fail our segregation energies in conducting compounds. Against the only one, a loosely measured free energy in NiAl, r²SCAN bound the guest too strongly, by 438% of the measured size."], "members": [{"member": "Σ11 (113)[1-10] symmetric tilt boundary", "r²SCAN": -0.83, "PBEsol": -0.76, "RPBE": -0.75}, {"member": "Σ5 (210)[001] symmetric tilt boundary", "r²SCAN": -0.42, "PBEsol": -0.39, "RPBE": -0.39}, {"member": "Σ5 (310)[001] symmetric tilt boundary", "r²SCAN": -0.73, "PBEsol": -0.7, "RPBE": -0.67}], "agreement": {"margin": 0.05, "all methods": {"on_each_member's_sign": {"agree": 3, "disagree": 0}, "on_each_pair's_order": {"agree": 3, "disagree": 0}}, "PBEsol against r²SCAN": {"on_each_member's_sign": {"agree": 3, "disagree": 0}, "on_each_pair's_order": {"agree": 3, "disagree": 0}, "mean_difference": 0.0433, "mean_absolute_difference_as_percent_of_the_mean_size": 6.6, "mean_absolute_difference_in_changes_between_members_as_percent_of_their_mean_size": 9.8}, "RPBE against r²SCAN": {"on_each_member's_sign": {"agree": 3, "disagree": 0}, "on_each_pair's_order": {"agree": 3, "disagree": 0}, "mean_difference": 0.0567, "mean_absolute_difference_as_percent_of_the_mean_size": 8.6, "mean_absolute_difference_in_changes_between_members_as_percent_of_their_mean_size": 12.2}}}, {"quantity": "change in the ideal work of separation, in eV for each guest, when the boundary is parted into two free faces, with the guest in its lowest form on or just under either face", "methods_and_checks": ["r²SCAN relaxations, from a learned potential's search, with the other methods as single points on those structures, scaled to their own lattices. They're at 0 K, with one guest in a small periodic cell. A guest is kept to its named sort of site, in the bulk too, though it may prefer another. In our tests on 6 cases in conducting compounds, twice the area moved the lowest segregation energy by 0.03 eV on average (3% of the mean size, and at most 0.05 eV), and the change in the work of separation by 0.02 eV on average (2% of the mean size, and at most 0.03 eV). Harder searches on other potentials found a form over 0.05 eV lower, in the bulk or at the boundary, in 1 of 20 random cases, and on the faces in 1 of 20. The wider cells were of NiAl, RuAl and TiN, the searches were in those, ZrN and TaN, and neither had a silicide or an antisite. Too few measurements could be compared to pass or fail our changes to cohesion in conducting compounds. r²SCAN had the right sign for 0 of 2 guests that mechanical tests find to strengthen NiAl's boundaries, or for 2 of 2 with the guest left where the cut finds it. No other compound was checked."], "members": [{"member": "Σ11 (113)[1-10] symmetric tilt boundary", "r²SCAN": 0.21, "PBEsol": 0.2, "RPBE": 0.17}, {"member": "Σ5 (210)[001] symmetric tilt boundary", "r²SCAN": -0.24, "PBEsol": -0.22, "RPBE": -0.19}, {"member": "Σ5 (310)[001] symmetric tilt boundary", "r²SCAN": 0.12, "PBEsol": 0.13, "RPBE": 0.12}], "agreement": {"margin": 0.05, "all methods": {"on_each_member's_sign": {"agree": 3, "disagree": 0}, "on_each_pair's_order": {"agree": 2, "disagree": 0, "too_close_to_tell": 1}}, "PBEsol against r²SCAN": {"on_each_member's_sign": {"agree": 3, "disagree": 0}, "on_each_pair's_order": {"agree": 3, "disagree": 0}, "mean_difference": 0.00667, "mean_absolute_difference_as_percent_of_the_mean_size": 7.0, "mean_absolute_difference_in_changes_between_members_as_percent_of_their_mean_size": 6.7}, "RPBE against r²SCAN": {"on_each_member's_sign": {"agree": 3, "disagree": 0}, "on_each_pair's_order": {"agree": 2, "disagree": 0, "too_close_to_tell": 1}, "mean_difference": 0.00333, "mean_absolute_difference_as_percent_of_the_mean_size": 15.8, "mean_absolute_difference_in_changes_between_members_as_percent_of_their_mean_size": 20.0}}}]}